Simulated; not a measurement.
{"material": "amorphous SiO₂/largely crystalline HfO₂ with an oxide layer of Zr, at 3.6×10¹⁴ cations/cm²", "family": "thinner and thicker dipole layers between amorphous silica and largely crystalline hafnia", "design": {"dopant": "Zr", "codopant": null, "share": 50, "cations": 4}, "added_cations_1e14_per_cm2": {"Zr": 3.63}, "method": "Learned potentials made this structure. NEP89 quenched the two films, and PET-MAD relaxed them, and then, with every mass set to 25 u, melted the middle of the stack at 5000 K, held it at 3200 K for 4.5 ps, cooled it to 1400 K in 9 ps and then to 100 K, and relaxed it. r²SCAN at 500 eV (PAW, Γ point, dipole correction) then relaxed it for up to 12 steps, towards 0.12 eV/Å. Atoms tagged 0 stayed where the potentials put them, and those tagged 2 moved as one body. The undoped stacks' and crystalline oxides' values were calculated beforehand in the DFT code, with the same PAW files. A threshold shift is the vacuum step of a blank, which is the same stack with a layer of HfO₂, less this stack's. The blank's layer has as many cations as this one. What HSE06 adds to the blank is taken from a blank with eight. No cell was tested for whether bonds still join the silica to the hafnia.", "check_against_measurements": "At this dose the method failed its check. With La, Al and Y, mean shifts from the blank were 0.165 V off, where predicting no shift gives 0.166, though the three came out in the measured order. From the stack with no layer, which wasn't the check's zero, they were 0.05 V off. The measured values were interpolated or scaled from other doses, and the other elements and quantities are unchecked at this one. No measured shift was compared for Zr.", "limits": "There is no silicon channel, gate metal or fixed charge, and the layer was put at the interface by hand. The potentials have no explicit long-range electrostatics. PET-MAD's energies favour large dipoles more than r²SCAN's do, so it probably exaggerates differences between layers. The slab's free faces can set its gap. The melt's height is fixed by an assumed volume for each oxide, which the added thickness mostly repeats.", "note": "This is one small glass. Its step scatters from glass to glass by 0.6 to 1.2 V, depending on the layer, so only the mean of many is a prediction. A state's shares are as the DFT code divides it among the atoms, and another division would give other shares.", "zero_of_the_shifts": "The blank only adds HfO₂ to HfO₂, which should shift nothing, yet its vacuum step lies 0.21 ± 0.05 V from that of the stack with no layer, for an unknown cause. So the zero of these shifts is unsure by about that much, and those from the blank were mostly more negative than the measured ones. This layer's mean shift is negative from the blank and positive from the stack with no layer, so the calculation doesn't show which way it moves a threshold.", "threshold_shift_of_all_cells_V": {"mean": -0.005, "standard_error": 0.066, "cells": 126, "mean_from_the_stack_with_no_layer": 0.207}, "r2SCAN": {"vacuum_step_hafnia_less_silica_eV": -1.448, "slab_gap_eV": 4.26, "highest_filled_state_shares": {"O": 0.95, "Si": 0.0, "Hf": 0.04, "Zr": 0.0}, "lowest_empty_state_shares": {"O": 0.4, "Si": 0.0, "Hf": 0.59, "Zr": 0.01}, "threshold_shift_V": 0.461, "largest_force_left_eV_per_angstrom": 0.091, "dopants": {"Zr": {"effective_coordination_number": 4.34, "oxygen_bond_angstrom": 2.029, "share_of_its_oxygens_on_Si": 0.59, "share_of_its_oxygens_on_Hf": 0.53}}, "Si_O_Si_bridges": 41, "oxygens_on_one_Si": 14, "O_O_bonds": 0}, "structure_from_the_learned_potentials": {"cell_angstrom": [10.5, 10.5, 28.0], "elements": "O O Si O O O O O O Si Si O Si Si Si O O O Si O O O Si O O O Si Si O O Si O O O Si O Si O O Si O O O O O Si O Si O Si Si O O Si Si Si O O O O O Si O O O O Si Si O O O O Hf Hf O Hf O O Hf O Hf O O Hf Hf O Hf O Hf O O O O O O Hf O O O O O Hf O Hf O O Hf Hf O O Hf O O O O O O O O O Hf O O O O Hf O O Hf Hf Hf O O Hf O Hf Hf O O O O O Hf O Zr Zr O O Zr Zr O O O O O O", "tags": "100001000111110101000100000111101001000111011101100111001001000100101010111212121111222121222211111122111121212122212122121122121111222222221122111111111111", "positions_angstrom": [[5.023, 4.179, 10.194], [2.27, 1.735, 8.499], [4.449, 5.534, 6.302], [8.019, 7.15, 5.309], [8.524, 3.012, 6.534], [9.403, 3.995, 12.742], [5.318, 6.712, 5.561], [0.569, 9.319, 8.749], [6.514, 10.289, 7.799], [2.756, 0.752, 9.714], [9.682, 7.037, 11.67], [6.048, 8.525, 10.003], [0.44, 3.718, 12.195], [1.696, 1.485, 13.662], [6.81, 8.898, 8.617], [7.839, 10.313, 12.737], [5.598, 1.404, 5.936], [8.339, 9.053, 9.217], [6.651, 0.181, 6.201], [6.735, 7.722, 7.507], [9.37, 0.597, 7.953], [3.901, 10.018, 12.156], [8.494, 4.187, 7.646], [1.124, 5.967, 8.425], [9.398, 8.479, 7.0], [2.342, 7.92, 7.278], [1.857, 1.486, 6.911], [7.875, 3.793, 13.188], [3.921, 1.523, 10.551], [4.582, 4.394, 12.734], [6.929, 0.917, 13.458], [7.057, 4.287, 8.346], [2.524, 4.57, 15.381], [2.818, 5.676, 6.208], [5.484, 4.293, 8.691], [1.278, 4.797, 13.043], [4.62, 2.615, 6.434], [8.17, 0.663, 5.764], [8.886, 5.684, 7.23], [6.498, 7.733, 11.354], [1.654, 10.31, 13.807], [5.995, 6.227, 11.247], [1.88, 10.378, 6.68], [0.232, 8.268, 11.661], [7.718, 2.31, 13.892], [0.096, 4.897, 9.423], [4.791, 5.529, 7.897], [4.605, 7.805, 13.676], [8.138, 7.711, 11.634], [1.972, 9.331, 7.913], [1.638, 6.504, 6.958], [7.034, 3.932, 11.834], [0.737, 2.159, 12.524], [5.625, 4.693, 11.574], [9.27, 1.555, 6.63], [6.573, 7.714, 5.887], [9.794, 6.016, 10.391], [0.367, 1.914, 6.352], [4.869, 4.063, 5.702], [5.723, 1.404, 12.513], [4.868, 2.918, 8.036], [9.285, 6.987, 6.348], [3.149, 9.836, 8.905], [7.17, 4.66, 14.394], [9.59, 3.572, 8.674], [6.321, 9.27, 5.414], [4.197, 1.083, 12.105], [9.541, 9.507, 8.256], [1.7, 0.2, 10.812], [3.066, 2.214, 6.114], [0.758, 3.986, 10.599], [0.346, 6.641, 5.956], [6.268, 9.398, 16.17], [6.936, 2.916, 16.127], [0.666, 1.567, 17.72], [3.146, 0.789, 21.154], [6.674, 8.322, 19.336], [8.396, 9.881, 20.675], [2.51, 9.157, 15.771], [6.645, 7.476, 22.688], [1.454, 3.159, 16.694], [5.583, 7.602, 16.989], [6.508, 0.434, 14.951], [4.771, 8.153, 18.731], [10.146, 6.037, 21.165], [3.142, 4.662, 22.639], [8.399, 3.372, 22.261], [8.468, 1.882, 16.681], [4.897, 8.624, 22.259], [10.028, 10.007, 18.825], [1.397, 7.153, 20.873], [4.894, 1.907, 20.868], [4.896, 7.155, 20.87], [3.144, 9.913, 22.622], [0.184, 4.664, 16.422], [8.56, 8.407, 18.855], [5.314, 10.207, 17.708], [1.634, 7.427, 15.176], [6.615, 5.498, 19.061], [9.871, 6.532, 19.107], [10.144, 7.475, 22.688], [3.146, 6.036, 21.165], [5.318, 4.974, 16.548], [9.599, 0.292, 16.779], [4.447, 8.919, 14.903], [3.166, 0.841, 19.078], [6.645, 6.039, 21.162], [4.289, 1.475, 17.5], [10.15, 2.222, 22.682], [3.223, 1.849, 13.2], [8.396, 8.626, 22.26], [8.154, 6.931, 17.376], [8.401, 4.631, 20.682], [1.4, 1.906, 20.863], [1.391, 9.878, 20.675], [0.796, 9.592, 16.677], [6.648, 9.918, 22.631], [2.955, 8.802, 17.832], [4.901, 9.879, 20.676], [10.151, 4.665, 22.639], [1.562, 10.269, 18.44], [3.146, 2.219, 22.688], [4.981, 2.619, 15.476], [9.483, 10.004, 14.921], [4.892, 4.629, 20.682], [4.895, 3.372, 22.263], [5.082, 6.435, 14.461], [6.646, 4.665, 22.633], [4.784, 4.575, 18.469], [6.799, 6.242, 15.909], [8.498, 5.25, 18.451], [3.232, 3.324, 17.813], [8.394, 7.156, 20.871], [10.148, 0.787, 21.155], [6.646, 2.225, 22.684], [1.396, 8.622, 22.259], [6.646, 0.79, 21.156], [3.148, 7.473, 22.691], [10.145, 9.916, 22.63], [8.397, 1.906, 20.868], [3.21, 7.661, 12.872], [3.78, 6.264, 18.901], [1.399, 3.371, 22.261], [1.396, 4.627, 20.68], [2.055, 9.209, 12.108], [0.839, 5.718, 14.764], [1.197, 2.148, 15.035], [9.702, 6.741, 13.332], [8.719, 8.791, 13.698], [4.349, 4.381, 14.696], [5.928, 2.728, 17.955], [2.98, 0.586, 16.354], [5.846, 8.302, 12.712], [8.015, 9.59, 17.257], [7.386, 8.0, 14.962], [7.896, 4.557, 16.72]]}, "structure_after_r2SCAN": {"cell_angstrom": [10.5, 10.5, 28.0], "elements": "O O Si O O O O O O Si Si O Si Si Si O O O Si O O O Si O O O Si Si O O Si O O O Si O Si O O Si O O O O O Si O Si O Si Si O O Si Si Si O O O O O Si O O O O Si Si O O O O Hf Hf O Hf O O Hf O Hf O O Hf Hf O Hf O Hf O O O O O O Hf O O O O O Hf O Hf O O Hf Hf O O Hf O O O O O O O O O Hf O O O O Hf O O Hf Hf Hf O O Hf O Hf Hf O O O O O Hf O Zr Zr O O Zr Zr O O O O O O", "tags": "100001000111110101000100000111101001000111011101100111001001000100101010111212121111222121222211111122111121212122212122121122121111222222221122111111111111", "positions_angstrom": [[4.962, 4.22, 10.171], [2.27, 1.735, 8.499], [4.449, 5.534, 6.302], [8.019, 7.15, 5.309], [8.524, 3.012, 6.534], [9.505, 3.997, 12.431], [5.318, 6.712, 5.561], [0.569, 9.319, 8.749], [6.514, 10.289, 7.799], [2.762, 0.758, 9.7], [9.709, 6.984, 11.716], [6.052, 8.526, 9.983], [0.589, 3.745, 12.104], [1.836, 1.569, 13.658], [6.81, 8.898, 8.617], [7.992, 10.421, 12.494], [5.598, 1.404, 5.936], [8.343, 9.05, 9.216], [6.651, 0.181, 6.201], [6.735, 7.722, 7.507], [9.37, 0.597, 7.953], [3.936, 10.087, 12.112], [8.494, 4.187, 7.646], [1.124, 5.967, 8.425], [9.398, 8.479, 7.0], [2.342, 7.92, 7.278], [1.857, 1.486, 6.911], [7.992, 3.857, 12.909], [3.917, 1.56, 10.501], [4.675, 4.363, 12.7], [7.053, 0.996, 13.231], [7.057, 4.287, 8.346], [2.634, 4.739, 15.303], [2.818, 5.676, 6.208], [5.484, 4.293, 8.691], [1.356, 4.824, 13.011], [4.62, 2.615, 6.434], [8.17, 0.663, 5.764], [8.886, 5.684, 7.23], [6.55, 7.743, 11.322], [1.784, 10.392, 13.752], [5.922, 6.285, 11.253], [1.88, 10.378, 6.68], [0.101, 8.386, 11.855], [7.84, 2.391, 13.641], [0.149, 4.891, 9.403], [4.791, 5.529, 7.897], [4.743, 7.894, 13.577], [8.168, 7.607, 11.608], [1.972, 9.331, 7.913], [1.638, 6.504, 6.958], [7.103, 4.004, 11.587], [0.88, 2.201, 12.498], [5.652, 4.728, 11.509], [9.27, 1.555, 6.63], [6.573, 7.714, 5.887], [9.928, 6.04, 10.404], [0.367, 1.914, 6.352], [4.869, 4.063, 5.702], [5.823, 1.45, 12.307], [4.868, 2.918, 8.036], [9.285, 6.987, 6.348], [3.149, 9.836, 8.905], [7.334, 4.757, 14.092], [9.59, 3.572, 8.674], [6.321, 9.27, 5.414], [4.268, 1.149, 12.039], [9.541, 9.507, 8.256], [1.706, 0.196, 10.795], [3.066, 2.214, 6.114], [0.924, 3.992, 10.509], [0.346, 6.641, 5.956], [6.649, 9.498, 15.951], [7.19, 3.104, 15.853], [0.935, 1.753, 17.642], [3.568, 0.928, 20.865], [7.076, 8.398, 19.05], [8.817, 10.02, 20.386], [2.724, 9.196, 15.621], [7.066, 7.615, 22.4], [1.739, 3.326, 16.684], [5.968, 7.697, 16.739], [6.642, 0.523, 14.718], [5.16, 8.289, 18.475], [10.567, 6.176, 20.876], [3.563, 4.801, 22.35], [8.821, 3.511, 21.973], [8.718, 2.071, 16.419], [5.319, 8.762, 21.97], [10.389, 10.173, 18.614], [1.819, 7.292, 20.584], [5.316, 2.046, 20.58], [5.318, 7.294, 20.582], [3.565, 10.052, 22.333], [0.367, 4.807, 16.619], [8.968, 8.525, 18.583], [5.605, 10.279, 17.45], [1.67, 7.525, 15.023], [7.105, 5.553, 18.73], [10.285, 6.743, 18.818], [10.566, 7.614, 22.399], [3.568, 6.175, 20.876], [5.696, 5.045, 16.299], [9.9, 0.521, 16.598], [4.638, 8.988, 14.806], [3.548, 0.979, 18.818], [7.067, 6.178, 20.873], [4.614, 1.582, 17.198], [10.571, 2.361, 22.393], [3.36, 1.91, 13.179], [8.818, 8.765, 21.971], [8.597, 7.075, 17.028], [8.822, 4.77, 20.393], [1.822, 2.045, 20.574], [1.813, 10.017, 20.386], [1.033, 9.763, 16.468], [7.07, 10.057, 22.342], [3.235, 8.869, 17.616], [5.323, 10.018, 20.387], [10.572, 4.804, 22.351], [1.92, 10.424, 18.197], [3.568, 2.358, 22.4], [5.178, 2.726, 15.306], [9.673, 10.301, 14.705], [5.313, 4.768, 20.394], [5.317, 3.511, 21.975], [5.273, 6.519, 14.295], [7.068, 4.804, 22.344], [5.257, 4.688, 18.25], [7.135, 6.386, 15.607], [9.066, 5.388, 18.011], [3.591, 3.451, 17.601], [8.816, 7.294, 20.582], [10.569, 0.926, 20.866], [7.067, 2.364, 22.396], [1.818, 8.761, 21.971], [7.067, 0.929, 20.868], [3.57, 7.612, 22.402], [10.567, 10.055, 22.341], [8.819, 2.045, 20.58], [3.313, 7.72, 12.831], [4.204, 6.375, 18.637], [1.82, 3.51, 21.972], [1.818, 4.766, 20.391], [2.135, 9.25, 12.097], [0.896, 5.806, 14.723], [1.357, 2.275, 15.023], [9.806, 6.599, 13.326], [9.066, 9.053, 13.444], [4.484, 4.52, 14.639], [6.265, 2.817, 17.705], [3.18, 0.654, 16.218], [5.929, 8.452, 12.61], [8.358, 9.768, 17.044], [7.702, 8.158, 14.677], [8.226, 4.741, 16.33]]}, "run_times": ["melt and quench of 2 cells with the learned potential PET-MAD, 64 runs (156 atoms): 1,876 to 5,556 s each on 4 vCPUs (AMD EPYC, Intel Xeon).", "r²SCAN relaxation, 128 runs (156 atoms): 100 to 693 s each on 16 vCPUs (AMD EPYC, Intel Xeon).", "HSE06 single point, 4 runs (156 atoms): 367 to 879 s each on 16 vCPUs (AMD EPYC, Intel Xeon)."]}